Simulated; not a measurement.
{"formula": "CuPdF5", "space_group": "P1", "property": "magnetic ordering temperature, exchange couplings and magnons", "method": {"name": "r²SCAN+U+rVV10 (U = 3 eV on Cu) fit to collinear orders' energies, with a classical Monte Carlo", "program": "The DFT code and UppASD 6.0.2", "known_error": "Our tests had too few crystals with such spins to give its error."}, "notes": ["These values belong to the calculated collinear order, which may well not be the real one, and another order would have others.", "The couplings are from the energies of collinear orders, with the relaxed crystal held. 22 runs were made, in cells of up to 56 atoms. The k-meshes have 16 to 32 points.", "The Curie–Weiss temperature is much rougher than an ordering temperature, and can have the wrong sign where couplings compete.", "With the same couplings, quantum spins S would have mean-field and Curie–Weiss temperatures (S + 1)/S times as large as these classical ones.", "With a U the couplings and magnons may still be too strong. Classical spins order too low, which can hide that in the temperature.", "An element's sites are numbered as they come in the structure.", "The remaining notes are on the crystal's structure and ground state.", "r²SCAN+U+rVV10 can choose the wrong magnetic order, or give one to a crystal that really has none.", "Where Cu is beyond divalent, the gap and the moments can be false: r²SCAN with a U gave both to LaCuO₃, whose films are paramagnetic metals (Wang et al., arXiv:2504.07369, 2025)."], "caution": "The crystal's structure or ground state is in some doubt; see the notes after the results.", "values": {"curie_temperature_K": null}, "structure": {"cell": {"a": 5.227, "b": 5.493, "c": 6.28, "alpha": 89.38, "beta": 84.74, "gamma": 69.57}, "sites": [["Cu", "1a", 0, 0, 0], ["Cu", "1a", 0.0152, 0.0021, 0.4998], ["Pd", "1a", 0.3854, 0.3819, 0.2201], ["Pd", "1a", 0.6144, 0.6285, 0.7768], ["F", "1a", 0.0776, 0.7074, 0.3117], ["F", "1a", 0.0891, 0.1654, 0.2474], ["F", "1a", 0.2928, 0.4827, 0.928], ["F", "1a", 0.3412, 0.9664, 0.8688], ["F", "1a", 0.4851, 0.2711, 0.4989], ["F", "1a", 0.5027, 0.7441, 0.5002], ["F", "1a", 0.6572, 0.0427, 0.1304], ["F", "1a", 0.7104, 0.5262, 0.0671], ["F", "1a", 0.9144, 0.8434, 0.7455], ["F", "1a", 0.923, 0.3039, 0.6828]], "relaxed_in": "r²SCAN+U+rVV10 (U = 3 eV on Cu)", "starting_structure": "a calculated one from the Alexandria database"}, "ground_state": {"method": "r²SCAN+U+rVV10", "program": "dft", "energy_above_hull_meV_per_atom": 101, "magnetic_order": "ferrimagnetic"}, "notes_on_the_results": {"notes": ["Without a U, this fit gave KCuF₃ five times its measured temperature, so with spins on Cu none of the figures below is given as a value.", "They are fitted to E = −Σ J e·e over pairs of unit vectors, so a positive J favours parallel spins. There are 16 couplings, out to 4.2 Å, which take in those of longer bonds. Of the couplings, 7 are too small to tell from none, and taken as none. The fit misses the energies by 0.38 meV per spin, where those energies span 19 meV per spin. So large a misfit could hide weak couplings that matter, so the results are rough. The spins are Cu1 1.0, Cu2 1.0, Pd2 1.0 and Pd1 1.0 μB, by the orders' net moments. One of the orders lies 3.7 meV per spin below the calculated order.", "The chief couplings in meV, each with the first atom's number of such neighbours and how their spins lie: Cu1–Pd1 −1.6 (1 at 3.34 Å, opposed), −10.7 (1 at 3.73 Å, opposed); Pd2–Pd1 −7.9 (1 at 3.38 Å, opposed); Cu2–Pd1 −4.0 (1 at 3.65 Å, parallel), −2.6 (1 at 3.65 Å, parallel), −1.2 (1 at 3.80 Å, parallel); Cu1–Pd2 −7.8 (1 at 3.69 Å, parallel); Cu2–Pd2 −3.1 (1 at 3.70 Å, opposed), −6.9 (1 at 3.73 Å, opposed).", "All of one atom's couplings add up to: Cu1 +4.44, Cu2 +2.30, Pd2 +10.1, Pd1 +12.4 meV. In such a sum each counts as positive where it favours this order. In the model, parallel spins lie 15 meV per spin above this order, with the structure held.", "Cooled in UppASD, the model ends in a spiral or canted state, 6.6 meV per spin below this order. That gain is 64.5% of the cooled state's energy. In that state the Cu2–Pd1 pairs at 3.65 Å that are parallel in this order have a mean cosine of −0.90, and the Cu1–Pd2 pairs at 3.69 Å that are parallel in this order have a mean cosine of −0.94.", "In a classical Monte Carlo (UppASD) the cooled state orders at 34 K, against 81 K in mean field. That state isn't the collinear order that was calculated. The Curie–Weiss temperature is −88 K for these classical spins.", "The remaining notes are on the crystal's structure and ground state.", "The crystal's relaxation began in space group C2/c with 14 atoms in the primitive cell, and didn't keep that symmetry.", "Its opposed Cu and Pd moments are equal, as in an antiferromagnet, and it counts as ferrimagnetic only because no symmetry relates their sites.", "The pattern of the opposed spins is in doubt, since the order that was lowest in rougher runs seems to lack a change of structure by which the ground state gained.", "The crystal has moments on Pd, which has no U, and in our tests on such compounds the gap in r²SCAN+U+rVV10 was typically a third of HSE06's."]}, "run_times": {"this_property": ["r²SCAN+U+rVV10 single point, 22 runs (spin-polarised): from 13 s (28 atoms, 32 k-points) to 55 s (56 atoms, 18 k-points) on 16 vCPUs, summing to 11 min.", "UppASD, classical Heisenberg Monte Carlo temperature scan with the model's ground state (8 spins and 18 couplings per cell, supercells of some thousands of spins): 55 s on 16 vCPUs (Intel Xeon).", "Together these used 3.3 vCPU-hours."]}}